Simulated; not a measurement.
{"formula": "ErPO4", "space_group": "I4_1/amd", "property": "the optical frequencies, with the atoms that move in each", "method": {"name": "lattice dynamics at Γ, starting from the crystal as relaxed in optB88-vdW", "program": "VASP 6.6.1", "run_in": "optB88-vdW", "as_run": ["VASP calculated the vibrations at Γ from displacements in optB88-vdW, for the relaxed crystal."], "in_general": "The harmonic frequencies at the zone centre of the primitive cell are calculated in the ground state's own method and magnetic order, for a metal or an insulator. They leave out the longitudinal shift, anharmonicity and the rest of the zone, so they can't show that a crystal is stable. Against 15 or more crystals' measurements, r²SCAN's and HSE06's highest frequency was typically 2 or 3% off, more if soft. Our DFT code gives the force constants, or VASP the forces on displaced atoms, from which our own scripts take them. The scripts impose the crystal's symmetry and the acoustic sum rule, and find the modes.", "caveats": ["Our PAW files hold the 4f electrons of Er in the core, as those of a trivalent ion, so its 4f moments and levels are left out unless a method treats that shell by name."]}, "notes": ["VASP calculated the vibrations at Γ from displacements in optB88-vdW, for the relaxed crystal."], "values": {"lowest_optical_vibration_at_Γ_in_cm⁻¹": 109, "highest_vibration_at_Γ_without_the_longitudinal_shift_in_cm⁻¹": 1025}, "structure": {"origin_choice": 2, "cell": {"a": 6.86, "c": 6.023}, "sites": [["Er", "4a", 0, 0.75, 0.125], ["P", "4b", 0, 0.25, 0.375], ["O", "16h", 0, 0.0736, 0.2135]], "relaxed_in": "optB88-vdW", "starting_structure": "a measured one from the Crystallography Open Database"}, "notes_on_the_results": {"notes": ["Optical vibrations at Γ in cm⁻¹, each with the element that has the largest share of its kinetic energy: 109 (100% O), 129 (×2, 76% Er), 138 (95% Er), 180 (×2, 76% O), 199 (×2, 50% O), 228 (100% O), 259 (55% O), 298 (×2, 72% O), 306 (66% O), 310 (100% O), 333 (×2, 96% O), 400 (100% O), 469 (100% O), 492 (×2, 71% O), 541 (100% O), 552 (×2, 78% O), 612 (65% O), 635 (70% O), 950 (100% O), 953 (×2, 59% O), 964 (100% O), 984 (×2, 60% O), 1022 (56% O), 1025 (61% O). In a polar crystal these are the transverse frequencies.", "Each element's frequency in cm⁻¹, if one of its atoms moved in every primitive cell, all in step, with the other atoms held, as a root mean square over sites and directions: Er 152, P 708 and O 577. The root mean square of all the frequencies at Γ, with the three acoustic ones as zero, is 556 cm⁻¹."]}, "run_times": {"this_calculation": ["VASP, optB88-vdW forces in one displaced cell for Γ phonons, 8 runs (12 atoms, 4×4×4 k-mesh): 41 s to 2.2 min each on 16 vCPUs, summing to 10 min."]}}